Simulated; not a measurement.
{"formula": "KTaO3", "space_group": "Pm-3m", "property": "the elastic constants, and the bulk, shear and Young's moduli", "method": {"name": "small strains, starting from the crystal as relaxed in LDA", "program": "our DFT code", "run_in": "LDA", "as_run": ["Our DFT code strained the relaxed crystal, in LDA."], "in_general": "The cell is strained slightly along each independent direction, its atoms are relaxed, and the elastic constants are read from the stresses, in the ground state's own method and magnetic order. The moduli are Hill's means for a dense polycrystal at 0 K. They say how a perfect crystal gives at first, and nothing of when it yields or breaks. Our DFT code, VASP or ABINIT gives the forces and stresses, and our own scripts fit the constants to them. Outside our DFT code they also relax the atoms, and they correct VASP's stress for its cutoff."}, "notes": ["Our DFT code strained the relaxed crystal, in LDA."], "structure": {"cell": {"a": 3.952}, "sites": [["K", "1a", 0, 0, 0], ["Ta", "1b", 0.5, 0.5, 0.5], ["O", "3c", 0, 0.5, 0.5]], "relaxed_in": "LDA", "starting_structure": "a measured one from the Crystallography Open Database"}, "values": {"bulk_modulus_in_GPa": 218, "shear_modulus_in_GPa": 135, "Young's_modulus_in_GPa": 335}, "notes_on_the_results": {"notes": ["Elastic constants in GPa (atoms relaxed under strains of about 1%): C₁₁ = 490, C₁₂ = 82.0, C₄₄ = 101.", "A polycrystal, by Hill's mean: bulk modulus 218 GPa, shear modulus 135 GPa, Young's modulus 335 GPa, Poisson's ratio 0.24."]}, "run_times": {"this_calculation": ["Our DFT code, LDA relaxation in a fixed cell for the elastic constants, 2 runs (5 atoms, 500 k-points, 1 step): 2 to 3 s each on 4 vCPUs."]}}